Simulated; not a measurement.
{"formula": "Ho3Os", "space_group": "Pnma", "property": "relaxed structure and formation energy", "method": {"name": "r²SCAN", "program": "our DFT code", "known_error": "On compounds of trivalent lanthanides with 4f in the core in our tests, it missed measured volumes by 1.5% and five formation enthalpies by 0.1 eV per atom on average. Its competing phases and elements may have used one too. Put on one zero, their energies agreed within 0.13 meV per atom in nine of ten, but about one magnetic run in fifty ended in another state."}, "notes": ["A learned potential took the relaxation's first steps, and DFT finished it. No distortion of lower symmetry was looked for, except any that an order of spins or orbitals brings, so the crystal may be unstable against one.", "The values with spin–orbit coupling rest on a further run, with no atom moved. All the others leave it out. In our tests on six compounds, our DFT code and VASP differed by 0.01 eV per atom on average in the coupling's effect on the formation energy. The coupling's change in the states at the Fermi level is from a coarse mesh of k-points, which in our tests left it up to 0.06 per eV per atom off.", "The hull is built from a list of measured and predicted phases of these elements, in the same method. Most of those were relaxed by a learned potential and then loosely by DFT, which in a few left the potential's cell as it was.", "The states at the Fermi level are averaged over about 0.1 eV.", "A label such as Ho1 counts that element's sites, in the structure's order.", "Our list of phases has no other structure of this formula, so none was compared.", "Ho is calculated as trivalent, with its 4f electrons held in the core, so their moment and levels are left out. Its PAW file is pslibrary's, regenerated with an added f projector that was set by agreement with VASP.", "Its values with spin–orbit coupling are our DFT code's without it, plus the changes that VASP finds in r²SCAN, since our DFT code can't add it with our PAW files that hold 4f electrons in the core."], "values": {"formation_energy_eV_per_atom": -0.303, "energy_above_hull_meV_per_atom": 0, "band_gap_eV": 0.0, "states_at_fermi_level_per_eV_per_atom": null, "unenhanced_sommerfeld_coefficient_mJ_per_K2_per_mol_of_atoms": null, "density_g_per_cm3": 11.03, "volume_Å3_per_atom": 25.78, "magnetic_order_without_4f_moments": null, "formation_energy_with_spin_orbit_eV_per_atom": -0.316, "band_gap_with_spin_orbit_eV": 0.0, "states_at_fermi_level_with_spin_orbit_per_eV_per_atom": null, "dimensions_of_bonding": 3, "is_polar": false, "nearest_neighbours_Å": {"Ho–Os": 2.71}, "neighbours": {"Ho1": "2 Os at 2.71 and 2.81 Å (137° apart) and 8 Ho at 3.46 to 3.68 Å", "Ho2": "3 Os (1 at 2.83, 1 at 2.93 and 1 at 3.12 Å) and 8 Ho at 3.35 to 3.68 Å", "Os": "8 Ho at 2.71 to 3.12 Å"}, "lowest_mixture_of_other_formulas": [{"formula": "Ho5Os2", "space_group": "C2/c", "share_of_atoms": 0.875, "formation_energy_eV_per_atom": -0.322, "structure_is_by_analogy": true}, {"formula": "Ho", "share_of_atoms": 0.125}], "energy_above_that_mixture_meV_per_atom": -21}, "structure": {"cell": {"a": 7.325, "b": 8.96, "c": 6.284}, "sites": [["Ho", "4c", 0.0417, 0.25, 0.128], ["Ho", "8d", 0.174, 0.0633, 0.6689], ["Os", "4c", 0.384, 0.25, 0.9642]], "relaxed_in": "r²SCAN", "before_relaxation": {"source": "a calculated one from the Materials Project", "space_group": "Pnma", "cell": {"a": 7.342, "b": 8.957, "c": 6.291}, "sites": [["Ho", "4c", 0.0413, 0.25, 0.1275], ["Ho", "8d", 0.1732, 0.063, 0.6693], ["Os", "4c", 0.3836, 0.25, 0.9648]]}}, "notes_on_the_results": {"notes": ["The formation energy is relative to hcp Ho (with weak ferromagnetic 5d moments in r²SCAN; another order or stacking of that metal may lie slightly lower) and hcp Os.", "The relaxed crystal is itself among the listed phases, one from the Materials Project, and the Materials Project or the COD lists a sample in its space group.", "Formation energies here have false steps from one lanthanide to the next. The energy above the hull mostly cancels these steps. These calculations overstate the lanthanides' contraction. In our r²SCAN tests against measured cells, insulators' volumes were typically 2% too large with Pr or Nd and 1 to 2% too small with Dy to Tm, against 0.5% too large with Y, La or Lu.", "No lower state came from starting with parallel spins.", "In r²SCAN the crystal came out without moments, but a metal with much Ho can have a lower state with weak 5d moments, as the element has. Its formation energy, and any height above the hull, would then be slightly too high."]}, "run_times": {"relaxation_and_ground_state": ["The learned potential PET-OMat, first guess at the structure, which DFT may not use (16 atoms): 10 s on 4 vCPUs (Intel Xeon).", "Our DFT code, r²SCAN single point, 2 runs (16 atoms): 19 s (72 k-points, light settings) and 35 s (24 k-points, spin-polarised) on 4 vCPUs (AMD EPYC).", "Our DFT code, r²SCAN single point, 3 runs (16 atoms): from 12 s (72 k-points, spin-polarised, light settings) to 24 s (240 k-points) on 16 vCPUs (AMD EPYC), summing to 50 s.", "Our DFT code, r²SCAN relaxation (16 atoms, 96 k-points, 6 steps): 24 s on 16 vCPUs (AMD EPYC).", "Our DFT code, r²SCAN single point with band energies (16 atoms, 120 k-points, bands at 135 k-points): 27 s on 16 vCPUs (AMD EPYC)."]}}